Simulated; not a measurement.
{"material": "Ag(001) on Ga₂O₃(010) (β-gallia structure)", "family": "metal films on oxides and halides", "design": {"metal": "Ag(001)", "substrate": "Ga2O3(010)"}, "interface": "Ag(001) on Ga₂O₃(010) (β-gallia structure)", "metal_structure": "fcc", "model": "A clean film on a clean face, at 0 K. It is strained to a common cell with at least six of its atoms to a layer, and never to a smaller one or a multiple of that, even where the two lattices match, so it usually meets the face at many different sites. The work of adhesion is the work to part them, or twice the metal's surface energy if that is less. The contact angle follows from it by the Young–Dupré equation.", "method": "r²SCAN+rVV10 with PAW at 450 eV, in the DFT code. The learned potential PET-MAD searched for the face's reconstruction and the film's placing, and DFT relaxed the lowest that it found, with the ceramic's lower half held and the film's outer layers rigid. There is no dipole correction. Each material's crystal and surface energy, and an insulator's band edges, were calculated once beforehand, and aren't among this design's timed runs.", "check_against_measurements": {"summary": "The work of adhesion was compared with published wetting, mostly read at second hand (Harding 1970, Ogino 1973, Li 1992, Gladkikh 2015, and others). Nearly all is of liquid drops, whose works were divided by 0.78, the median ratio of the liquids' measured tensions to the calculated surface energies. On 46 pairs, changes were 0.73 J/m² off, against 0.84 for predicting none, but changes of substrate alone were no better than predicting none, and Fe, Co and Ni on silica came out about 1 J/m² too low. So the least change is supported only for a change of metal. A single contact angle, fitted to all pairs, does better, at 0.60. Pairs that reacted in the laboratory were left out, though some are allowed here, such as Ti on MgO. The angle was not scored, and the height and the barrier are unchecked. Three pairs that were found later, on Y₂O₃ and BaTiO₃, were missed by 0.4 to 0.6 J/m², and leave those figures nearly as they are. Only 16 of the listed crystals were compared, so the rest are unchecked, as are films of Sb, Bi and compounds.", "properties": {"work of adhesion": {"bar": "missed, with an error in a change of 0.73 J/m² where at most 0.45 was allowed, and 73% of signs right where 80% were needed", "least_change_taken_as_resolved": "0.8 J/m²"}}, "failed": {"a work of adhesion's change between two substrates": "an error in a change of 0.68 J/m², against a bar of 0.45 and 0.60 for predicting no change"}}, "work_of_adhesion_J_per_m2": 1.35, "work_to_part_J_per_m2": 1.35, "work_to_part_before_sides_relax_J_per_m2": 1.89, "work_to_part_by_PET_MAD_J_per_m2": 0.99, "given_back_as_sides_relax_J_per_m2": {"film": 0.02, "ceramic": 0.52}, "contact_angle_degrees": 88, "metal_surface_energy_J_per_m2": 1.29, "ceramic_surface_energy_mean_of_both_faces_J_per_m2": 2.01, "first_layer_above_highest_ceramic_atom_angstrom": 2.07, "first_layer_to_nearest_ceramic_atom": {"Ag–Ga": {"least_angstrom": 2.66, "mean_angstrom": 2.99, "film_atoms": 8, "film_atoms_near_the_least": 4, "near_means_within_angstrom": 0.35}, "Ag–O": {"least_angstrom": 2.23, "mean_angstrom": 2.5, "film_atoms": 8, "film_atoms_near_the_least": 6, "near_means_within_angstrom": 0.35}}, "in_the_top_angstrom_of_a_cell_of_the_bare_face": "6 O and 4 Ga", "area_angstrom2": 68.7, "film_principal_strains": [0.0287, 0.0053], "angle_as_laid_between_film_shortest_in_plane_bond_and_face_shortest_repeat_degrees": 0.0, "k_mesh": [5, 2, 1], "electron_barrier_with_HSE06_edges_eV": 1.41, "ceramic_HSE06_gap_on_its_mesh_eV": 4.26, "barrier_range_over_the_middle_atoms_eV": 0.94, "barrier_definition": "The bulk's HSE06 conduction edge, lined up on the electrostatic potential at the slab's middle atoms, less the slab's r²SCAN+rVV10 Fermi level. The range is the span of those atoms' line-ups. That span is between single sites of a thin, relaxed slab, and isn't the mean's error. In 173 test designs the innermost atoms alone moved the mean by at most about 0.25 eV.", "bulk_HSE06_and_r2SCAN_edges_seconds_on_16_CPUs": 66, "crystals": ["Ga₂O₃ is indexed in C2/m, with a = 12.210 Å, b = 3.032 Å, c = 5.794 Å, β = 103.8°, as DFT relaxed it."], "structure_relaxed_by_PET_MAD": {"cell_angstrom": [[-1.368, 5.63, 0.0], [-12.202, 0.0, 0.0], [0.0, 0.0, 27.034]], "elements": ["Ga", "Ga", "Ga", "Ga", "O", "O", "O", "O", "O", "O", "Ga", "Ga", "Ga", "Ga", "O", "O", "O", "O", "O", "O", "Ga", "Ga", "Ga", "Ga", "O", "O", "O", "O", "O", "O", "Ga", "Ga", "Ga", "Ga", "O", "O", "O", "O", "O", "O", "Ga", "Ga", "Ga", "Ga", "O", "O", "O", "O", "O", "O", "Ga", "Ga", "Ga", "Ga", "O", "O", "O", "O", "O", "O", "Ag", "Ag", "Ag", "Ag", "Ag", "Ag", "Ag", "Ag", "Ag", "Ag", "Ag", "Ag", "Ag", "Ag", "Ag", "Ag", "Ag", "Ag", "Ag", "Ag", "Ag", "Ag", "Ag", "Ag", "Ag", "Ag", "Ag", "Ag", "Ag", "Ag", "Ag", "Ag"], "positions_angstrom": [[-5.7, 4.509, 5.843], [-7.867, 1.117, 5.842], [-2.08, 0.945, 5.85], [-11.49, 4.684, 5.85], [-4.823, 3.044, 5.566], [-8.747, 2.581, 5.566], [-13.172, 4.216, 5.524], [-0.398, 1.412, 5.524], [-9.691, 5.052, 5.501], [-3.879, 0.574, 5.5], [-11.604, 1.645, 7.02], [-1.965, 3.984, 7.02], [-8.916, 3.665, 7.067], [-4.653, 1.963, 7.068], [-10.246, 0.399, 7.186], [-3.324, 5.229, 7.186], [-6.508, 1.296, 7.074], [-7.061, 4.332, 7.073], [-2.647, 2.23, 7.177], [-10.922, 3.399, 7.177], [-6.082, 4.481, 8.649], [-7.489, 1.15, 8.649], [-2.152, 0.874, 8.649], [-11.418, 4.756, 8.649], [-4.843, 3.133, 8.649], [-8.727, 2.498, 8.649], [-1.057, 4.171, 8.649], [-12.513, 1.46, 8.649], [-9.429, 5.008, 8.649], [-4.141, 0.622, 8.649], [-11.533, 1.684, 10.19], [-2.035, 3.948, 10.192], [-8.967, 3.69, 10.079], [-4.603, 1.94, 10.081], [-10.308, 0.315, 10.202], [-3.264, 5.316, 10.2], [-6.443, 1.338, 10.159], [-7.128, 4.29, 10.159], [-2.65, 2.184, 10.204], [-10.919, 3.447, 10.202], [-6.183, 4.447, 11.74], [-7.389, 1.182, 11.74], [-2.107, 0.744, 11.792], [-11.464, 4.894, 11.797], [-4.892, 3.169, 11.573], [-8.681, 2.46, 11.572], [-1.038, 4.151, 11.776], [-12.532, 1.482, 11.771], [-9.449, 5.092, 11.664], [-4.124, 0.537, 11.658], [-11.577, 1.773, 13.341], [-1.999, 3.862, 13.344], [-8.92, 3.727, 12.898], [-4.652, 1.899, 12.897], [-10.265, 0.487, 13.269], [-3.308, 5.149, 13.265], [-6.367, 1.393, 13.256], [-7.197, 4.205, 13.257], [-2.841, 2.164, 13.229], [-10.731, 3.47, 13.24], [-7.098, 4.289, 15.499], [-7.844, 7.088, 15.5], [-10.634, 6.329, 15.336], [-13.566, 5.644, 15.382], [-16.499, 4.986, 15.333], [-9.967, 3.552, 15.529], [-14.251, 8.461, 15.416], [-17.165, 7.763, 15.527], [-5.331, 3.224, 17.446], [-6.012, 6.01, 17.458], [-8.919, 5.319, 17.456], [-11.792, 4.608, 17.456], [-14.66, 3.917, 17.427], [-9.601, 8.106, 17.45], [-12.472, 7.39, 17.425], [-15.341, 6.697, 17.454], [-7.124, 4.249, 19.497], [-7.808, 7.064, 19.497], [-10.687, 6.36, 19.497], [-13.567, 5.656, 19.497], [-16.446, 4.953, 19.497], [-10.003, 3.545, 19.497], [-14.251, 8.472, 19.497], [-17.13, 7.768, 19.497], [-5.342, 3.193, 21.534], [-6.026, 6.008, 21.534], [-8.906, 5.305, 21.534], [-11.785, 4.601, 21.534], [-14.665, 3.897, 21.534], [-9.589, 8.12, 21.534], [-12.469, 7.416, 21.534], [-15.349, 6.712, 21.534]]}, "structure_relaxed_by_DFT": {"cell_angstrom": [[-1.368, 5.63, 0.0], [-12.202, 0.0, 0.0], [0.0, 0.0, 27.034]], "elements": ["Ga", "Ga", "Ga", "Ga", "O", "O", "O", "O", "O", "O", "Ga", "Ga", "Ga", "Ga", "O", "O", "O", "O", "O", "O", "Ga", "Ga", "Ga", "Ga", "O", "O", "O", "O", "O", "O", "Ga", "Ga", "Ga", "Ga", "O", "O", "O", "O", "O", "O", "Ga", "Ga", "Ga", "Ga", "O", "O", "O", "O", "O", "O", "Ga", "Ga", "Ga", "Ga", "O", "O", "O", "O", "O", "O", "Ag", "Ag", "Ag", "Ag", "Ag", "Ag", "Ag", "Ag", "Ag", "Ag", "Ag", "Ag", "Ag", "Ag", "Ag", "Ag", "Ag", "Ag", "Ag", "Ag", "Ag", "Ag", "Ag", "Ag", "Ag", "Ag", "Ag", "Ag", "Ag", "Ag", "Ag", "Ag"], "positions_angstrom": [[-5.7, 4.509, 5.843], [-7.867, 1.117, 5.842], [-2.08, 0.945, 5.85], [-11.49, 4.684, 5.85], [-4.823, 3.044, 5.566], [-8.747, 2.581, 5.566], [-13.172, 4.216, 5.524], [-0.398, 1.412, 5.524], [-9.691, 5.052, 5.501], [-3.879, 0.574, 5.5], [-11.604, 1.645, 7.02], [-1.965, 3.984, 7.02], [-8.916, 3.665, 7.067], [-4.653, 1.963, 7.068], [-10.246, 0.399, 7.186], [-3.324, 5.229, 7.186], [-6.508, 1.296, 7.074], [-7.061, 4.332, 7.073], [-2.647, 2.23, 7.177], [-10.922, 3.399, 7.177], [-6.082, 4.481, 8.649], [-7.489, 1.15, 8.649], [-2.152, 0.874, 8.649], [-11.418, 4.756, 8.649], [-4.843, 3.133, 8.649], [-8.727, 2.498, 8.649], [-1.057, 4.171, 8.649], [-12.513, 1.46, 8.649], [-9.429, 5.008, 8.649], [-4.141, 0.622, 8.649], [-11.533, 1.677, 10.199], [-2.037, 3.954, 10.199], [-8.967, 3.695, 10.083], [-4.603, 1.936, 10.083], [-10.308, 0.309, 10.181], [-3.262, 5.322, 10.181], [-6.443, 1.343, 10.143], [-7.127, 4.287, 10.143], [-2.647, 2.189, 10.178], [-10.924, 3.442, 10.178], [-6.184, 4.456, 11.731], [-7.386, 1.174, 11.731], [-2.12, 0.761, 11.779], [-11.45, 4.874, 11.78], [-4.897, 3.177, 11.549], [-8.674, 2.451, 11.548], [-1.036, 4.161, 11.764], [-12.534, 1.473, 11.763], [-9.428, 5.076, 11.621], [-4.141, 0.553, 11.621], [-11.556, 1.741, 13.336], [-2.015, 3.895, 13.336], [-8.925, 3.712, 12.873], [-4.645, 1.916, 12.874], [-10.196, 0.508, 13.2], [-3.375, 5.128, 13.2], [-6.353, 1.4, 13.235], [-7.212, 4.21, 13.235], [-2.829, 2.172, 13.185], [-10.74, 3.462, 13.189], [-7.102, 4.272, 15.465], [-7.845, 7.075, 15.465], [-10.644, 6.314, 15.296], [-13.571, 5.645, 15.348], [-16.494, 4.988, 15.297], [-9.993, 3.536, 15.499], [-14.252, 8.46, 15.371], [-17.146, 7.767, 15.5], [-5.326, 3.22, 17.384], [-6.013, 6.007, 17.392], [-8.928, 5.311, 17.39], [-11.798, 4.607, 17.403], [-14.65, 3.922, 17.372], [-9.613, 8.099, 17.387], [-12.488, 7.38, 17.371], [-15.341, 6.695, 17.404], [-7.126, 4.248, 19.397], [-7.81, 7.063, 19.397], [-10.69, 6.359, 19.397], [-13.569, 5.655, 19.397], [-16.449, 4.951, 19.397], [-10.006, 3.544, 19.397], [-14.253, 8.47, 19.397], [-17.133, 7.767, 19.397], [-5.344, 3.192, 21.435], [-6.028, 6.007, 21.435], [-8.908, 5.303, 21.435], [-11.788, 4.6, 21.435], [-14.667, 3.896, 21.435], [-9.592, 8.118, 21.435], [-12.472, 7.415, 21.435], [-15.351, 6.711, 21.435]]}, "run_times": ["search of a film's placings with PET-MAD (92 atoms): 86 s on 16 vCPUs (Intel Xeon).", "r²SCAN+rVV10 relaxation of a slab, 5 runs (32 to 92 atoms): 55 to 470 s each on 16 vCPUs (AMD EPYC, Intel Xeon).", "r²SCAN+rVV10 levels of a slab (92 atoms): 70 s on 16 vCPUs (AMD EPYC)."]}